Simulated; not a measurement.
{"formula": "BaZrO3", "space_group": "R-3c", "property": "point defect", "of": {"defect": "Ba vacancy"}, "method": {"name": "HSE06 supercell at one k-point, with the atoms held where r²SCAN left them after a search in PBEsol, and corrected for its size", "program": "VASP 6.6.1, with our DFT code for the band gap and the permittivities, and pydefect 0.10.1 for the correction", "known_error": "This sort of defect wasn't checked systematically, but donors' levels deeper than 0.1 eV were 0.3 eV from measured ones on average, and anion vacancies' 0.5 eV; it binds localised holes less deeply than our study in r²SCAN, by up to 2 eV in the widest gaps."}, "notes": ["Charges from +2 to −2 were calculated, in a supercell of 60 atoms whose images lie 10.3 Å apart. There, at one mean-value k-point, away from Γ, VASP relaxed 33 defect structures with PBEsol, and then, with r²SCAN, the best at each charge that the defect held. A relaxation stops, often at its first step in the second functional, once it is predicted to gain under 4 meV more in the first or 8 meV in the second, and that gain is counted. One that runs out of steps may have up to 50 meV left. The size correction (after Kumagai and Oba) uses a static permittivity of 53 to 54 by axis.", "At a charge of 0 or above, the vacancy's holes can bond the anions around it in many ways. So further starting structures brought those anions together, or moved one towards the empty site. The most promising new structures, if any, were also relaxed in r²SCAN, and count where it finds them clearly lower. A still lower one isn't ruled out.", "Only the nearest neighbours are listed, so longer bonds may be left out.", "The remaining notes are on the crystal's structure and ground state.", "The gap in r²SCAN is typically 20 to 30% too narrow, by our tests."], "caution": "Some of these results are doubtful; see the notes after them.", "values": {"host_band_gap_eV": 4.7, "stable_charges": null, "transition_levels": [{"charges": "+2/-2", "above_valence_band_eV": null, "below_conduction_band_eV": null}]}, "structure": {"cell": {"a": 5.947, "c": 14.564}, "sites": [["Ba", "6a", 0, 0, 0.25], ["Zr", "6b", 0, 0, 0], ["O", "18e", 0.4921, 0, 0.25]], "relaxed_in": "r²SCAN", "starting_structure": "a calculated one from the Open Quantum Materials Database"}, "ground_state": {"method": "r²SCAN", "program": "our DFT code", "energy_above_hull_meV_per_atom": 0, "magnetic_order": "none"}, "notes_on_the_results": {"notes": ["VASP then ran HSE06 on four of the defect's structures and on the perfect cell, with the atoms held. Those are the states that were stable in r²SCAN or might become so, and the hybrid hasn't tested any other charge. The valence-band top is the perfect cell's highest level, moved by r²SCAN's step from its k-point to the true top, and the gap of 4.7 eV is HSE06's by our DFT code.", "As the Fermi level rises through the gap, the defect's charge seems to go from +2 to −2. (+2/−2) isn't settled: at a charge of +1, its electron might trap itself in so polar a crystal, and no distortion that would trap it was calculated. Whatever that state's energy, the charges +2 and 0 cross 0.62 eV above the valence-band top and 4.09 eV below the conduction-band bottom. The charge of +2 may not be stable at all, since the state at a charge of −1 may lie lower. The charge of −2 may not be stable at all, since the state at a charge of +1 may lie lower.", "Counting from the valence-band top, the study from r²SCAN's energies, in the same gap, has (+2/−1) unsettled at 0.38 eV; (−1/−2) at 0.65 eV. That study's energy at a charge of −1 isn't plain r²SCAN's, whose self-interaction tends to spread a carrier. The trapped hole's energy is taken from its orbital, as calculated in the same structure without that carrier. Not all of that study's levels are settled.", "At a charge of −2, its 12 nearest O (at first 2.93 to 3.02 Å away) move about 0.1 Å outwards. At a charge of +2, one O atom nearby moves 2.0 Å towards the site, and then has 2 O at 1.49 Å.", "At a charge of +2, HSE06 leaves a force of 1.1 eV/Å, net of any in the perfect cell, on an atom, so that state might gain up to some tenths of an eV by relaxing. With self-interaction taken out, the study in r²SCAN traps a hole 0.65 eV from the valence-band top, at a charge of −1. Methods can differ by half an eV or more on such a carrier, even on one structure.", "These further numbers aren't settled. A state at a charge of −1 isn't counted, since a carrier is bound less than in r²SCAN with its self-interaction taken out. If it is counted, then by HSE06's own states, at +2, 0, −1 and −2, the metastable (−1/−2) lies 0.33 eV above the valence-band top, and (+2/−2) lies 0.51 eV above the valence-band top.", "The study in r²SCAN has these doubts, which the hybrid hasn't tested. With the Fermi level at the valence-band top, Zr on Ba's site and a distant vacancy of Zr together cost 2.2 eV less, so there this vacancy may turn into such a pair.", "HSE06 often makes so wide a gap too narrow, by a few tenths of an eV or, in the widest, by over 2 eV, so levels may lie further from one edge or both than is given, and one just inside the true gap may be missed.", "The remaining notes are on the crystal's structure and ground state.", "The crystal's structure is within 0.1 Å of space group Pm-3m."]}, "run_times": {"this_property": ["Our DFT code, r²SCAN single point, 2 runs (10 atoms): 6 s (4×4×4 k-mesh) and 10 s (7×7×7 k-mesh) on 4 vCPUs (AMD EPYC).", "Our DFT code, HSE06 single point (10 atoms, 50 k-points): 11 s on 16 vCPUs (AMD EPYC).", "Our DFT code, r²SCAN single point with band energies (10 atoms, 5×5×5 k-mesh, bands at 4 k-points): 7 s on 4 vCPUs (AMD EPYC).", "Our DFT code, r²SCAN DFPT Γ-point phonons, permittivity and Born charges with their ground state (10 atoms, 4×4×4 k-mesh, further k-points of its own for the field's response): 14 s on 16 vCPUs (AMD EPYC).", "pydefect, finite-size charge corrections, 39 runs: 2 to 3 s each on 4 vCPUs (AMD EPYC), summing to 87 s.", "Its runs, timed or not, include those on the perfect crystal, and the semilocal search for the defect's structures."]}}